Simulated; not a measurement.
{"subject": "A step of wet etching: the In–P bond of In(OH)₂(H₂O)–PH₂, attacked in water by water, with 4 further water molecules", "context": "The cluster is a free molecule that stands for one site of InP, with no lattice to hold it. A metal starts with at most four neighbours here, fewer than it has in many solids, and so may react far more easily than its film. Its levels include its uptake of water, which is taken to be fast, so they aren't like for like with a nonmetal's. It can take up only the case's own few waters, which it shares with any second metal, so it may still have too few. The etchant is met in rinses and every aqueous bath. Clusters and etchants are crossed systematically, so this needn't be a workable etch, and one step's rate isn't a film's etch rate.", "cluster_smiles": "[OH][In:1]([OH])(<-[OH2])[PH2:2]", "etchant_smiles": "[OH2:3]", "numbered_atoms": "1 is the centre, 2 leaves it, and 3 or an atom like it attacks. Protons on N, O, S and halogens are free to move, so the names are of the starting forms.", "total_charge": 0, "method": {"search": "A learned potential (OrbMol-v2), with a correction for the solvent that we fitted to DFT, searched at random for the complexes, intermediates and saddles, with protons passing directly or by way of the other molecules. It kept only paths on which the named etchant breaks the named bond, though a water may bind the centre too, and which leave the cluster's other bonds whole. So an attack by another of the molecules, on another bond or on a capping group may be faster. Most of that search ran on a quicker network that we taught to copy the potential, which then refined the lowest. A second search tried more of the waters on each metal, and other ways of sharing them and their protons, at the minima and saddles of the likelier paths, and a third did so again at those that then seemed to decide the barrier. DFT converged those that seemed clearly lower, and ωB97M-V chose among them. B3LYP-D4 binds each of a metal's ligands about 10 kJ/mol more weakly than ωB97M-V. That, and its liking for H₃O⁺, were then allowed for in choosing those forms, the paths and the side wells. All structures are closed shells, so no path by way of radicals, or of the solid's own electrons and holes, was searched.", "structures_and_vibrations": "B3LYP-D4 in PySCF, in a C-PCM continuum of water with SMD's radii (but at least 2 Å for metals), then converged the lowest candidates, followed each saddle downhill to both its ends by relaxations in short steps, and gave the vibrations, by differences of its forces. Its basis is def2-SVP on H to F, and def2-TZVP on heavier atoms without the main groups' f functions, with diffuse functions on N, chalcogens and halogens. Every structure, vibration and energy here is from DFT or beyond. ", "energies": "Final energies are single points by PySCF, in the def2-TZVPD basis with density fitting, in SMD's continuum of water at 25 °C, with SMD18's radii for Br and I and at least 2 Å for each metal. Elements past Kr have def2's scalar-relativistic core potentials, and there is no other relativity, no spin–orbit coupling and no counterpoise correction. The second continuum is C-PCM, with 1.2 times the van der Waals radii (1.32 Å for H, and at least 2.4 Å for metals) and no surface tensions. The values in a vacuum are on the same structures. There most ions with two or more negative charges don't bind their last electrons, which only the basis holds in. CCSD(T) is a composite estimate of its basis limit in a vacuum, with ωB97M-V's solvation energy added: Hartree–Fock in quadruple zeta, MP2's correlation extrapolated from triple and quadruple zeta (both by PySCF), and Psi4's DLPNO-CCSD(T) less its local MP2 in triple zeta, with its normal cut-offs, but for a tight one on pairs and looser ones on triples. The bases are jun-cc-pV(n+d)Z for H, B to F and Al to Cl, cc-pwCVnZ for the d block, and aug-cc-pwCVnZ less its highest diffuse shell for the heavier p block, with core potentials from Cu on. The d block's outer cores and the heavier p block's d shells are correlated, and other cores are frozen. On 14 small reactions of ours, the local approximation was 0.014 eV (0.6% of their mean size) from canonical CCSD(T) on average, and at most 0.04 eV (3%), and bound every complex a little too weakly.", "charges_and_bond_orders": "Charges, Wiberg's bond orders (both in intrinsic atomic orbitals) and frontier levels are ωB97M-V's in SMD. Atoms are numbered by their lines in that point's own structure, and angles are in degrees.", "free_energies": "A free energy adds to each method's energy the zero-point and thermal terms of a rigid rotor and harmonic oscillator, with Grimme's free-rotor entropy for soft modes, at 1 mol/L. Each state is the lowest arrangement that was found for it, with no symmetry number or entropy of conformers, so values are for one bond. Changes of conformer and of hydrogen bonds, the moves of protons away from an intermediate's centre or within the reactants' and products' complexes, and a metal's uptake of water are all taken to be fast.", "barriers_and_rates": "The barrier is the largest rise in free energy along the path, from the separate reactants, their complex, or any intermediate that is reached before that rise's top. B3LYP-D4, with estimated thermal terms, judges which minima off the path are so reached. But where such a minimum seemed deep enough to raise the barrier, and its way in lay within about 30 kJ/mol of that top, ωB97M-V at 25 °C settles it for all methods. Every method's barrier is along the path that is lowest by ωB97M-V, which needn't be its own lowest. Rates are Eyring's, with no tunnelling or recrossing. The continuum is that of pure water at 25 °C at every temperature, which is a rough stand-in for a hot or concentrated bath, and its own entropy is counted in the energy. Bringing molecules together costs a gas's entropy here, so a barrier from the separate reactants probably grows too fast with temperature, by roughly 15 kJ/mol in 100 K, and these rates give no reliable activation energy."}, "known_errors": "These calculations missed their check against measurements, in every method. On 31 measured rates of molecules in water, ωB97M-V's barriers are 13 kJ/mol (17%) off on average, which is over a hundredfold in rate. It orders 49 of 53 clearly different pairs of molecules' rates rightly, but its differences are about as far off as the measured ones are large. Against 19 etch rates of Si, Ge and their compounds, each taken as one site's barrier, it's 27 kJ/mol (30%) off, and orders only 16 of 21 clear pairs rightly, so it doesn't predict selectivities. Its 22 activation energies are 30 kJ/mol (51%) too low on average. No molecule tested an oxidation, fluoride's attack on Si, or any bond of Si or Ge but Si–O, and nothing tested HfO₂, ZrO₂, a low-k film or any III–V compound but AlN. For metals, ωB97M-V's barriers are 15 kJ/mol (29%) too low on average for eight exchanges on dissolved Al and Ga. Against nine etch rates of metals' oxides they are 44 (54%) too low, and order only 8 of 14 clear pairs rightly. In our own tests, three new searches in place of the one, with an earlier and less thorough way of following them up, moved 102 barriers by 4 kJ/mol (6%) on average, 13 of them by over 10, and by at most 26. Converging and vibrating the structures again in a triple-zeta basis on every atom moved 21 smaller cases' barriers by 1.2 kJ/mol (1.4%) on average, and by at most 4. The forces leave out the grid's response. Adding it, on a finer grid, moved 34 structures' free energies by 0.3 kJ/mol on average (0.4% of a typical barrier), and by at most 3.", "separate_reactants": {"about": "The zero of every level is the cluster alone at 1 mol/L, and the etchant together with its waters at 11.1 mol/L, which is pure water's 55.3 shared among such clusters, each in the continuum. Its metal has taken up no more water there, so the other levels include any that it then binds.", "cluster": {"centre": "In2", "centre's_charge": 1.38, "centre's_neighbours": [{"atoms": "In2–P5", "group": "PH₂, which leaves", "length_ang": 2.504, "bond_order": 0.9, "charge": -0.27}, {"atoms": "In2–O1", "group": "OH", "length_ang": 2.073, "bond_order": 0.56, "charge": -1.01, "hydrogen_bonds_accepted": 0, "angle_from_the_leaving_atom": 126}, {"atoms": "In2–O3", "group": "OH", "length_ang": 2.071, "bond_order": 0.56, "charge": -1.01, "hydrogen_bonds_accepted": 0, "angle_from_the_leaving_atom": 129}, {"atoms": "In2–O4", "group": "OH₂", "length_ang": 2.327, "bond_order": 0.24, "charge": -0.73, "hydrogen_bonds_accepted": 0, "angle_from_the_leaving_atom": 102}], "highest_filled_eV": -9.118, "lowest_empty_eV": 0.24}, "etchant_with_its_waters": {"molecules": "5 H₂O", "highest_filled_eV": -11.423, "imaginary_modes_counted_as_real_per_cm": ["6i"]}}, "mechanism": "hydrolysis, in which the metal's uptake of water isn't counted as a step of its own", "lowest_path_found": [{"point": "the reactants' complex", "molecules": "InH₈PO₄ + 4 H₂O", "free_energy_at_25_C_kJ_per_mol": {"ωB97M-V": -9.7, "PBE0-D3(BJ)": -11.2, "r²SCAN-D4": -21.6, "LC-ωPBE-D3(BJ)": -6.8, "ωB97M-V in C-PCM": -23.7}, "energy_without_thermal_terms_by_ωB97M-V_kJ_per_mol": -82.1, "centre": "In2", "centre's_charge": 1.34, "centre's_neighbours": [{"atoms": "In2–P5", "group": "PH₂, which leaves", "length_ang": 2.508, "bond_order": 0.91, "charge": -0.27}, {"atoms": "In2–O1", "group": "OH", "length_ang": 2.115, "bond_order": 0.46, "charge": -0.9, "hydrogen_bonds_accepted": 2, "angle_from_the_leaving_atom": 130}, {"atoms": "In2–O3", "group": "OH", "length_ang": 2.111, "bond_order": 0.47, "charge": -0.9, "hydrogen_bonds_accepted": 2, "angle_from_the_leaving_atom": 127}, {"atoms": "In2–O4", "group": "OH₂", "length_ang": 2.418, "bond_order": 0.22, "charge": -0.75, "hydrogen_bonds_accepted": 0, "angle_from_the_leaving_atom": 96}, {"atoms": "In2–O10", "group": "OH₂", "length_ang": 2.378, "bond_order": 0.24, "charge": -0.76, "hydrogen_bonds_accepted": 0, "angle_from_the_leaving_atom": 97}]}, {"point": "saddle 1", "what": "Between the two ends of its descents, H17 moves from O6 to P5, H18 moves from O10 to O6 and H26 moves from O3 to O10.", "unstable_mode_per_cm": "1107i", "that_mode_mostly_changes": ["O6–H17", "P5–H17"], "free_energy_at_25_C_kJ_per_mol": {"ωB97M-V": 90.0, "PBE0-D3(BJ)": 69.4, "r²SCAN-D4": 62.4, "LC-ωPBE-D3(BJ)": 73.6, "ωB97M-V in C-PCM": 85.4}, "energy_without_thermal_terms_by_ωB97M-V_kJ_per_mol": 28.0, "centre": "In2", "centre's_charge": 1.44, "centre's_neighbours": [{"atoms": "In2–P5", "group": "PH₃, which leaves", "length_ang": 2.535, "bond_order": 0.71, "charge": -0.03}, {"atoms": "In2–O1", "group": "OH", "length_ang": 2.108, "bond_order": 0.47, "charge": -0.9, "hydrogen_bonds_accepted": 2, "angle_from_the_leaving_atom": 106}, {"atoms": "In2–O3", "group": "OH", "length_ang": 2.098, "bond_order": 0.51, "charge": -0.96, "hydrogen_bonds_accepted": 1, "angle_from_the_leaving_atom": 102}, {"atoms": "In2–O4", "group": "OH", "length_ang": 2.068, "bond_order": 0.59, "charge": -0.99, "hydrogen_bonds_accepted": 0, "angle_from_the_leaving_atom": 125}], "other_changing_bonds": [{"atoms": "P5–H17", "length_ang": 1.624, "bond_order": 0.62}, {"atoms": "O6–H17", "length_ang": 1.334, "bond_order": 0.32}]}, {"point": "intermediate 1", "what": "an intermediate with the bond whole, and no new group other than water on the metal", "molecules": "InH₁₀PO₅ + 3 H₂O", "free_energy_at_25_C_kJ_per_mol": {"ωB97M-V": 28.3, "PBE0-D3(BJ)": 36.6, "r²SCAN-D4": 13.1, "LC-ωPBE-D3(BJ)": 23.1, "ωB97M-V in C-PCM": 14.9}, "energy_without_thermal_terms_by_ωB97M-V_kJ_per_mol": -34.7, "centre": "In2", "centre's_charge": 1.46, "centre's_neighbours": [{"atoms": "In2–P5", "group": "PH₃, which leaves", "length_ang": 2.788, "bond_order": 0.41, "charge": 0.19}, {"atoms": "In2–O1", "group": "OH₂", "length_ang": 2.303, "bond_order": 0.26, "charge": -0.76, "hydrogen_bonds_accepted": 0, "angle_from_the_leaving_atom": 171}, {"atoms": "In2–O3", "group": "OH₂", "length_ang": 2.348, "bond_order": 0.24, "charge": -0.74, "hydrogen_bonds_accepted": 0, "angle_from_the_leaving_atom": 89}, {"atoms": "In2–O4", "group": "OH", "length_ang": 2.135, "bond_order": 0.47, "charge": -0.96, "hydrogen_bonds_accepted": 1, "angle_from_the_leaving_atom": 96}, {"atoms": "In2–O6", "group": "OH", "length_ang": 2.12, "bond_order": 0.47, "charge": -0.95, "hydrogen_bonds_accepted": 1, "angle_from_the_leaving_atom": 90}, {"atoms": "In2–O7", "group": "OH", "length_ang": 2.124, "bond_order": 0.47, "charge": -0.95, "hydrogen_bonds_accepted": 1, "angle_from_the_leaving_atom": 90}]}, {"point": "saddle 2", "what": "Between the two ends of its descents, In2–P5 breaks.", "unstable_mode_per_cm": "37i", "that_mode_mostly_changes": ["In2–P5"], "free_energy_at_25_C_kJ_per_mol": {"ωB97M-V": 24.2, "PBE0-D3(BJ)": 36.4, "r²SCAN-D4": 16.4, "LC-ωPBE-D3(BJ)": 23.8, "ωB97M-V in C-PCM": 13.6}, "energy_without_thermal_terms_by_ωB97M-V_kJ_per_mol": -34.5, "note": "By ωB97M-V, with the thermal terms, it lies under a neighbouring minimum, and so is no barrier from that side.", "centre": "In2", "centre's_charge": 1.54, "centre's_neighbours": [{"atoms": "In2–P5", "group": "PH₃, which leaves", "length_ang": 3.519, "bond_order": 0.14, "charge": 0.09}, {"atoms": "In2–O1", "group": "OH", "length_ang": 2.082, "bond_order": 0.52, "charge": -0.94, "hydrogen_bonds_accepted": 1, "angle_from_the_leaving_atom": 76}, {"atoms": "In2–O3", "group": "OH", "length_ang": 2.094, "bond_order": 0.51, "charge": -0.95, "hydrogen_bonds_accepted": 1, "angle_from_the_leaving_atom": 179}, {"atoms": "In2–O4", "group": "OH", "length_ang": 2.081, "bond_order": 0.52, "charge": -0.94, "hydrogen_bonds_accepted": 1, "angle_from_the_leaving_atom": 70}, {"atoms": "In2–O7", "group": "OH₂", "length_ang": 2.303, "bond_order": 0.27, "charge": -0.76, "hydrogen_bonds_accepted": 0, "angle_from_the_leaving_atom": 87}, {"atoms": "In2–O8", "group": "OH₂", "length_ang": 2.319, "bond_order": 0.26, "charge": -0.74, "hydrogen_bonds_accepted": 0, "angle_from_the_leaving_atom": 87}], "other_imaginary_modes_counted_as_real_per_cm": ["60i"]}, {"point": "the products' complex", "molecules": "InH₇O₅ + H₃P + 3 H₂O", "free_energy_at_25_C_kJ_per_mol": {"ωB97M-V": 21.8, "PBE0-D3(BJ)": 31.9, "r²SCAN-D4": 14.6, "LC-ωPBE-D3(BJ)": 20.4, "ωB97M-V in C-PCM": 11.2}, "energy_without_thermal_terms_by_ωB97M-V_kJ_per_mol": -34.5, "centre": "In2", "centre's_charge": 1.59, "centre's_neighbours": [{"atoms": "In2–P5", "group": "PH₃, which leaves", "length_ang": 4.428, "bond_order": 0, "charge": 0.06}, {"atoms": "In2–O1", "group": "OH", "length_ang": 2.076, "bond_order": 0.54, "charge": -0.94, "hydrogen_bonds_accepted": 1}, {"atoms": "In2–O3", "group": "OH", "length_ang": 2.08, "bond_order": 0.53, "charge": -0.95, "hydrogen_bonds_accepted": 1}, {"atoms": "In2–O4", "group": "OH", "length_ang": 2.081, "bond_order": 0.52, "charge": -0.95, "hydrogen_bonds_accepted": 1}, {"atoms": "In2–O6", "group": "OH₂", "length_ang": 2.301, "bond_order": 0.28, "charge": -0.76, "hydrogen_bonds_accepted": 0}, {"atoms": "In2–O9", "group": "OH₂", "length_ang": 2.314, "bond_order": 0.27, "charge": -0.74, "hydrogen_bonds_accepted": 0}]}], "barrier": {"at_25_C_kJ_per_mol": {"ωB97M-V": 99.7, "PBE0-D3(BJ)": 80.6, "r²SCAN-D4": 84.0, "LC-ωPBE-D3(BJ)": 80.5, "ωB97M-V in C-PCM": 109.1}, "range_over_the_methods_kJ_per_mol": 28.6, "that_range_as_percent_of_ωB97M-V's_barrier": 29, "by_ωB97M-V_it_runs": "from the reactants' complex to saddle 1", "its_parts_by_ωB97M-V_kJ_per_mol": {"energy_in_a_vacuum": 132.0, "the_continuum": -21.9, "zero_point_energy": -13.9, "thermal_enthalpy": -3.2, "minus_T_times_entropy": 6.7}, "the_same_rise_by_the_structures'_B3LYP-D4_kJ_per_mol": 83.5}, "rates": [{"celsius": 25, "barrier_by_ωB97M-V_kJ_per_mol": 99.7, "log10_of_the_rate_per_second_in_pure_water": {"ωB97M-V": -4.7, "PBE0-D3(BJ)": -1.3, "r²SCAN-D4": -1.9, "LC-ωPBE-D3(BJ)": -1.3, "ωB97M-V in C-PCM": -6.3}}, {"celsius": 80, "barrier_by_ωB97M-V_kJ_per_mol": 102.5, "log10_of_the_rate_per_second_in_pure_water": {"ωB97M-V": -2.3, "PBE0-D3(BJ)": 0.8, "r²SCAN-D4": 0.3, "LC-ωPBE-D3(BJ)": 0.1, "ωB97M-V in C-PCM": -3.4}}, {"celsius": 160, "barrier_by_ωB97M-V_kJ_per_mol": 120.7, "log10_of_the_rate_per_second_in_pure_water": {"ωB97M-V": -1.6, "PBE0-D3(BJ)": 0.9, "r²SCAN-D4": 1.7, "LC-ωPBE-D3(BJ)": 0.4, "ωB97M-V in C-PCM": -1.0}}], "net_reaction": {"about": "That bond's reaction with the neutral reagent, between separate molecules in the continuum with no explicit water, each at 1 mol/L but for water, which is pure. Against eight measured equilibria, ωB97M-V's net reactions are 28 kJ/mol (109%) too favourable for the four in which HF replaces a borate's OH, and 6 (47%) off on average for the rest.", "smiles": "O + [OH][In]([OH])(<-[OH2])[PH2] >> P + [OH][In]([OH])([OH])<-[OH2]", "free_energy_at_25_C_kJ_per_mol": {"ωB97M-V": 22.1, "PBE0-D3(BJ)": 33.1, "r²SCAN-D4": 24.9, "LC-ωPBE-D3(BJ)": 20.2, "CCSD(T)": 21.9, "ωB97M-V in C-PCM": 24.3}, "energy_without_thermal_terms_by_ωB97M-V_kJ_per_mol": 41.6}, "starts_in_the_search": 10842, "series": ["In(OH)₂(H₂O) bound to an element of group V, in which what changes is the group that leaves", "M(OH)₂(H₂O)–PH₂, in which what changes is the element M", "In(OH)₂(H₂O)–PH₂ with each etchant"], "structures_ang": {"the separate cluster": ["O -0.096 2.036 -0.997", "In -0.152 0.070 -0.342", "O -2.199 -0.235 -0.430", "O -0.206 0.541 1.936", "P 1.709 -1.598 -0.503", "H 0.818 2.290 -1.194", "H -2.398 -1.174 -0.298", "H -0.864 1.218 2.169", "H 0.638 0.872 2.288", "H 0.824 -2.685 -0.745", "H 1.926 -1.335 -1.884"], "the reactants' complex": ["O -1.470 -0.286 -1.057", "In -0.094 -1.078 0.341", "O 1.433 0.379 0.377", "O 1.170 -1.975 -1.516", "P -0.162 -3.208 1.664", "O 1.342 1.231 2.904", "O 0.703 2.848 -0.333", "O -1.955 2.108 0.096", "O -0.026 -0.311 -3.291", "O -1.101 0.310 1.987", "H -2.235 -0.873 -1.152", "H 2.241 0.051 -0.044", "H 0.903 -2.887 -1.713", "H 0.870 -1.436 -2.296", "H -1.567 -3.133 1.870", "H -0.271 -4.032 0.510", "H 1.786 0.612 3.503", "H 1.551 0.904 1.984", "H 1.019 1.921 -0.126", "H 0.888 2.975 -1.275", "H -1.072 2.514 -0.068", "H -1.905 1.265 -0.429", "H -0.644 -0.203 -2.509", "H 0.416 0.546 -3.390", "H -1.473 1.068 1.466", "H -0.346 0.690 2.498"], "saddle 1": ["O -0.287 -1.250 1.374", "In 1.497 -1.304 0.253", "O 2.661 0.352 0.802", "O 2.383 -3.085 0.820", "P 0.828 -0.704 -2.118", "O -0.358 1.970 -1.799", "O -2.580 1.165 -0.530", "O -1.138 1.230 1.852", "O -2.312 -1.590 -0.368", "O 0.972 2.428 0.480", "H -0.254 -1.874 2.116", "H 2.971 0.267 1.716", "H 0.232 2.142 1.061", "H 3.240 -3.176 0.378", "H 1.948 -0.821 -2.962", "H -0.026 -1.698 -2.632", "H 0.163 0.778 -2.092", "H 0.190 2.218 -0.993", "H -1.245 1.711 -1.406", "H -2.559 0.181 -0.606", "H -0.823 0.282 1.778", "H -1.427 1.351 2.768", "H -1.952 -2.051 -1.140", "H -1.556 -1.539 0.281", "H -2.213 1.316 0.371", "H 1.647 1.701 0.598"], "intermediate 1": ["O -1.922 0.181 0.827", "In 0.139 -0.275 -0.094", "O 0.292 2.069 -0.122", "O -0.155 -2.386 0.021", "P 2.714 -0.406 -1.153", "O 0.940 -0.088 1.859", "O -0.626 0.084 -2.043", "O -3.069 0.923 -1.524", "O -2.461 -2.443 1.301", "O 2.178 2.213 1.782", "H -2.497 0.503 0.084", "H 1.009 2.329 0.519", "H -3.112 1.877 -1.682", "H -0.247 -2.756 -0.870", "H 3.314 0.804 -1.561", "H 3.749 -0.925 -0.348", "H 1.494 -0.860 2.047", "H 2.912 -1.172 -2.321", "H -2.155 0.638 -1.841", "H -0.640 -0.750 -2.535", "H -2.287 -0.702 1.095", "H -2.305 -2.742 2.210", "H -1.575 -2.542 0.830", "H 1.963 2.731 2.572", "H 1.777 1.298 1.937", "H 0.571 2.400 -0.990"], "saddle 2": ["O -0.685 1.887 0.144", "In -0.085 -0.029 0.694", "O -1.095 -0.424 2.485", "O 1.126 -1.651 0.212", "P 1.596 0.560 -2.340", "O -2.555 1.432 -1.682", "O -1.796 -0.921 -0.562", "O 1.789 0.851 1.740", "O 3.584 -0.788 0.607", "O -3.200 -1.771 1.604", "H -1.876 1.741 -1.011", "H 2.595 0.396 1.367", "H 1.901 1.798 1.560", "H 0.834 -2.044 -0.624", "H 3.004 0.591 -2.164", "H 1.590 1.405 -3.481", "H -3.400 1.801 -1.384", "H 1.587 -0.653 -3.077", "H -2.235 -0.169 -1.039", "H -2.459 -1.266 0.093", "H -0.516 -0.897 3.102", "H 3.966 -0.432 -0.210", "H 2.720 -1.217 0.329", "H 0.068 2.356 -0.247", "H -2.453 -1.283 2.066", "H -4.004 -1.275 1.818"], "the products' complex": ["O -0.398 1.497 -0.922", "In 0.156 -0.334 -0.116", "O -1.205 -1.462 0.980", "O 2.083 -1.065 -0.412", "P -1.473 3.122 2.123", "O -0.492 -1.312 -2.095", "O 1.714 -2.896 -2.288", "O -0.609 1.012 -3.516", "O 0.794 0.646 1.881", "O -0.122 -1.404 3.401", "H 0.234 -1.934 -2.362", "H -1.459 -2.258 0.490", "H 2.510 -1.244 0.440", "H 2.325 -2.737 -3.023", "H -1.910 3.922 3.209", "H -1.436 4.174 1.174", "H -2.761 2.651 1.764", "H -0.522 -0.595 -2.781", "H 2.003 -2.273 -1.559", "H 0.102 2.219 -0.514", "H -0.478 1.360 -2.587", "H 0.207 1.230 -3.990", "H 0.217 1.421 2.062", "H 0.570 -0.019 2.586", "H -0.577 -1.604 2.532", "H 0.525 -2.116 3.524"]}, "run_times": ["search by a learned potential (OrbMol-v2) plus a model of solvation (26 atoms): 725 s on 32 vCPUs (Intel Xeon).", "convergence of saddles, with the descents to their ends, by B3LYP-D4 in C-PCM water, in PySCF, 6 runs (26 atoms): 475 to 669 s each on 8 vCPUs (AMD EPYC, Intel Xeon).", "relaxation of the lowest candidates by B3LYP-D4 in C-PCM water, in PySCF, 6 runs (26 atoms): 89 to 1,052 s each on 8 vCPUs (AMD EPYC).", "search by a learned potential (OrbMol-v2) plus a model of solvation, 5 runs (11 to 26 atoms): 74 to 994 s each on 16 vCPUs (AMD EPYC).", "vibrations by B3LYP-D4 in C-PCM water, in PySCF, 8 runs (26 atoms): 571 to 1,141 s each on 16 vCPUs (AMD EPYC).", "def2-TZVPD single points in PySCF, in four functionals in SMD water, and in ωB97M-V also in C-PCM and a vacuum, 15 runs (3 to 26 atoms): 18 to 1,048 s each on 4 vCPUs (AMD EPYC, Intel Xeon).", "relaxation of the lowest candidates by B3LYP-D4 in C-PCM water, in PySCF, 5 runs (3 to 15 atoms): 14 to 165 s each on 4 vCPUs (AMD EPYC, Intel Xeon).", "vibrations by B3LYP-D4 in C-PCM water, in PySCF, 5 runs (3 to 15 atoms): 7 to 242 s each on 4 vCPUs (AMD EPYC).", "search by a learned potential (OrbMol-v2) plus a model of solvation, 3 runs (3 to 10 atoms): 10 to 211 s each on 4 vCPUs (AMD EPYC)."]}